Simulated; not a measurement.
{"formula": "La2Co2Zn3", "space_group": "C2/m", "property": "orbital make-up of the electronic states", "method": {"name": "r²SCAN, with Löwdin's projections of the states", "program": "our DFT code", "known_error": "In our tests on 61 crystals, our DFT code and VASP agreed within 0.05 eV on a centre and 1 point on a share nine times in ten, but another choice of orbitals often changes a share by 10 to 60% of itself, and typically moves a centre by 0.1 eV, or by 0.3 for an early metal's d and 0.7 for a metal's p."}, "notes": ["Our DFT code projects the states on free atoms' orbitals, made orthogonal by Löwdin's method, and our own script averages over energy, so counts and shares are approximate.", "A shell's centre is the mean energy of the middle 80% of its filled states, over all its element's atoms, and its marks are the means around their 10% and 90% points. Its count includes its share of the bonds, so a formally empty shell has one too.", "In our tests against measurement (in arXiv:1505.05245 and arXiv:2007.11150), r²SCAN put the d states of Zn and Cd 1.6 to 3.2 eV too high.", "Energies are from the Fermi level, and states are counted down to −12 eV, or −17 for La 5d and Zn 3d. A shell may have gaps between its marks, so its centre is a mean and needn't be a level. Weight in a distant band can pull a mark far out, and the centre too.", "Densities of states are of both spins, and are converged to about 5%, except beside narrow peaks and in dips. Those at the Fermi level are averaged over about 0.1 eV, so beside a steep edge they take in its tail.", "The rest of the states lies in shells that aren't named, such as most elements' outer s, or in no orbital, as between the atoms. Most metals' empty p shells aren't projected on, so their neighbours' counts and shares take in part of that weight.", "The d shell of La is wide enough to take in part of the neighbours' states, so its weight in the filled states and at the Fermi level can be too high.", "The f shell of La is empty in the free atom, so its count is mixed in from other states, and its weight in the filled states and at the Fermi level depends much on the projection.", "The remaining notes are on the crystal's structure and ground state.", "r²SCAN puts the magnetic metals Cr, Fe and Co too low in energy beside many of their compounds, so one that has been made can seem unstable, most of all where that element is among its competing phases.", "r²SCAN can give a metal moments that are too large, or that the real one lacks, and can choose the wrong order."], "structure": {"cell": {"a": 9.904, "b": 4.511, "c": 6.475, "beta": 111.96}, "sites": [["La", "4i", 0.3789, 0, 0.6452], ["Co", "4i", 0.0783, 0, 0.6843], ["Zn", "2a", 0, 0, 0], ["Zn", "4i", 0.2789, 0, 0.1024]], "relaxed_in": "r²SCAN", "starting_structure": "a calculated one from the Alexandria database"}, "values": {"filled_shells": {"La 5d": {"electrons_per_atom": 2.7, "centre_eV": -2.02, "lower_mark_eV": -5.2, "upper_mark_eV": -0.4}, "La 4f": {"electrons_per_atom": 0.2, "centre_eV": -1.38, "lower_mark_eV": -3.7, "upper_mark_eV": -0.2}, "Co 3d": {"electrons_per_atom": 7.9, "centre_eV": -1.96, "lower_mark_eV": -3.3, "upper_mark_eV": -0.6}, "Zn 3d": {"electrons_per_atom": 10.0, "centre_eV": -7.37, "lower_mark_eV": -7.8, "upper_mark_eV": -7.0}}, "states_at_the_fermi_level_per_eV_per_atom": 0.57, "mean_states_per_eV_per_atom_in_ranges_from_the_fermi_level": {"−1.5 to 0 eV": 0.9, "−0.3 to 0 eV": 0.68, "0 to 0.3 eV": 0.65, "0 to 1.5 eV": 0.73}, "shares_at_the_fermi_level_percent": {"Co 3d": 36, "La 5d": 34, "La 4f": 4, "Zn 3d": 1, "the rest": 26}, "states_at_the_fermi_level_per_eV_per_atom_of_its_element": {"La 5d": 0.68, "La 4f": 0.084, "Co 3d": 0.71, "Zn 3d": 0.008}}, "ground_state": {"method": "r²SCAN", "program": "our DFT code", "energy_above_hull_meV_per_atom": 150, "magnetic_order": "antiferromagnetic"}, "notes_on_the_results": {"notes": ["Within 1.5 eV of the Fermi level the density of states, per eV and atom and averaged over about 0.1 eV, is highest (1.31) at the lower end of that range. Within 1.5 eV of the Fermi level it is lowest (0.55) at +0.05 eV."]}, "run_times": {"this_property": ["Our DFT code, r²SCAN single point with density of states (14 atoms, 9×9×9 k-mesh, 16×16×16 k-mesh for the density of states, spin-polarised): 4.4 min on 16 vCPUs (AMD EPYC)."]}}